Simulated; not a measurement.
{"formula": "BaIn2O4", "space_group": "P2_1/c", "property": "relaxed structure and ground state", "method": {"name": "r²SCAN+D3", "program": "dft", "in_general": "The crystal is relaxed with density functional theory in a plane-wave PAW code, using r²SCAN+D3, with spin. That is r²SCAN, a meta-GGA functional, with the D3(BJ) correction for dispersion forces. DFT starts from a learned potential's guess (PET-MAD or PET-OMat) where that lies near the starting structure, and from the starting structure too where the guess goes far. A few collinear magnetic orders are tried wherever a moment survives, and the relaxation keeps the starting symmetry unless such an order lowers it. All this is at 0 K, for perfectly ordered crystals, without zero-point energy, spin–orbit coupling or a Hubbard U. D3 adds an attraction between pairs of atoms, whose strength goes by their elements and their numbers of neighbours. It is used with Becke–Johnson damping and without its three-body term. D4 has one, but its pair terms differ too, since they depend on charges and have other fitted numbers. In the binding between layers, chains or molecules, that difference outweighed the triples in about half of 38 crystals that we compared. For some elements the pairs' strength can change abruptly with the number of neighbours, which put steps of up to 75 meV per atom in the energies of their measured crystals as we scaled the cells. Such steps turned up with Cr, Mn, Fe, Co, Ni, Ge, Mo, Tc, Ru, Pd, In, Sn, W, Re, Tl and Pb, though seldom with some of them."}, "notes": ["The dispersion term of r²SCAN+D3 can change abruptly with an atom's number of neighbours. As we scaled measured crystals' cells, this put steps of up to 5 meV per atom in the energies of some with In. We didn't check this crystal or its elements' references for such a step. One could make its cell and energy wrong."], "values": {"volume_Å3_per_atom": 14.66, "density_g_per_cm3": 6.97, "formation_energy_eV_per_atom": -2.199, "band_gap_eV": 1.89, "least_direct_gap_eV": 1.89, "magnetic_order": "none"}, "structure": {"cell": {"a": 10.386, "b": 5.831, "c": 14.424, "beta": 109.97}, "sites": [["Ba", "4e", 0.0804, 0.2434, 0.4381], ["Ba", "4e", 0.2464, 0.7437, 0.3089], ["In", "4e", 0.0822, 0.2433, 0.1863], ["In", "4e", 0.2726, 0.749, 0.5697], ["In", "4e", 0.3785, 0.2453, 0.6923], ["In", "4e", 0.4447, 0.2458, 0.4455], ["O", "4e", 0.009, 0.0172, 0.2677], ["O", "4e", 0.0914, 0.6944, 0.4461], ["O", "4e", 0.1883, 0.0413, 0.6147], ["O", "4e", 0.2154, 0.5067, 0.6541], ["O", "4e", 0.2826, 0.202, 0.8166], ["O", "4e", 0.3666, 0.575, 0.9799], ["O", "4e", 0.4195, 0.0531, 0.0653], ["O", "4e", 0.4623, 0.5963, 0.191]], "relaxed_in": "r²SCAN+D3", "starting_structure": "a calculated one from the Materials Project", "before_relaxation": {"space_group": "P2_1/c", "cell": {"a": 10.577, "b": 5.93, "c": 14.674, "beta": 109.97}, "sites": [["Ba", "4e", 0.0797, 0.2437, 0.4388], ["Ba", "4e", 0.2447, 0.7424, 0.3093], ["In", "4e", 0.0822, 0.2426, 0.1863], ["In", "4e", 0.2733, 0.7492, 0.5704], ["In", "4e", 0.3788, 0.2457, 0.6939], ["In", "4e", 0.4443, 0.2461, 0.4468], ["O", "4e", 0.0093, 0.0172, 0.2682], ["O", "4e", 0.0907, 0.6934, 0.4469], ["O", "4e", 0.1883, 0.0432, 0.6146], ["O", "4e", 0.2167, 0.5073, 0.6556], ["O", "4e", 0.2835, 0.2016, 0.8177], ["O", "4e", 0.3674, 0.5788, 0.9798], ["O", "4e", 0.4186, 0.0523, 0.0652], ["O", "4e", 0.4602, 0.5962, 0.1917]]}}, "notes_on_the_results": {"notes": ["Relaxed BaIn₂O₄: space group P2_1/c, 56 atoms in the primitive cell, 14.66 Å³ per atom, 6.97 g/cm³", "Neighbours: Ba1 has 11 O at 2.63 to 3.38 Å [1 more O at 3.57 Å]. Ba2 has 10 O at 2.58 to 3.50 Å and 4 In (1 at 3.44, 2 at 3.53 and 1 at 3.55 Å) [1 more O at 3.66 Å]. In1 has 6 O at 2.07 to 2.30 Å [InO₆ octahedron, uneven bonds, angles 79 to 97°]. In2 has 6 O at 2.08 to 2.35 Å [InO₆ octahedron, uneven bonds, angles 78 to 105°]. In3 has 6 O at 2.13 to 2.34 Å. In4 has 6 O (5 at 2.06 to 2.32 and 1 at 2.62 Å). O1 has 2 In at 2.07 and 2.08 Å (165° apart) and 4 Ba (3 at 2.66 to 2.83 and 1 at 3.22 Å). O2 has 2 In at 2.13 and 2.15 Å (163° apart) and 4 Ba at 2.63 to 3.20 Å. O3 and O4 have 3 In at 2.08 to 2.25 Å and 3 Ba (1 at 2.59 to 2.68 and 2 at 3.11 to 3.32 Å). O5 has 3 In (1 at 2.06, 1 at 2.30 and 1 at 2.34 Å) and 3 Ba (1 at 2.62, 1 at 3.18 and 1 at 3.25 Å). O6 has 3 In (2 at 2.13 and 1 at 2.16 Å) and 2 Ba at 2.58 and 3.38 Å. O7 has 4 In at 2.18 to 2.35 Å and 2 Ba at 3.50 and 3.57 Å. O8 has 4 In (3 at 2.13 to 2.32 and 1 at 2.62 Å) and 1 Ba at 3.36 Å. The shortest In–In distance is 3.02 Å and Ba–Ba 3.99 Å.", "Formation energy: −2.199 eV per atom, from bcc Ba (space group Im-3m), fcc In (space group Fm-3m, not its usual form) and O₂ molecules.", "Magnetism: no moments survive from a start with parallel spins.", "Band gap (r²SCAN+D3): 1.89 eV, direct, at Γ."]}, "run_times": {"this_calculation": ["The learned potential PET-MAD, first guess at the structure, which DFT may not use (56 atoms): 16 s on 4 vCPUs (Intel Xeon).", "r²SCAN+D3 single point, 2 runs (56 atoms): 38 s (12 k-points, spin-polarised) and 39 s (48 k-points) on 16 vCPUs (Intel Xeon).", "r²SCAN+D3 relaxation (56 atoms, 12 k-points, 5 steps): 43 s on 16 vCPUs (Intel Xeon).", "r²SCAN+D3 single point with band energies, 2 runs (56 atoms, 12 k-points): 13 s (bands at 11 k-points) and 33 s (bands at 47 k-points) on 16 vCPUs (AMD EPYC).", "s-dftd3, D3 dispersion energies at several volumes (56 atoms): 1 s on 4 vCPUs (AMD EPYC).", "Together these used 45 vCPU-minutes."]}}